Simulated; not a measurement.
{"formula": "MgMnGe2O6", "space_group": "C2/c", "property": "band gap", "method": {"name": "HSE06, without phonons or spin–orbit coupling", "program": "dft", "known_error": "In our tests on eight chalcogenides of divalent manganese, HSE06 missed the measured gap by 0.3 eV on average, and was about 1 eV too narrow in the one oxide."}, "notes": ["Excitations within a partly filled d shell can absorb light far below this gap.", "Coordinates of k are in the reciprocal axes of the conventional cell.", "The remaining notes are on the crystal's structure and ground state.", "r²SCAN+U can choose the wrong magnetic order, or give one to a crystal that really has none."], "caution": "The crystal's structure or ground state is in some doubt; see the notes after the results.", "values": {"band_gap_eV": 2.78, "gap_type": "indirect", "valence_top_at": "zone-boundary point k = (1, 0, 0)", "conduction_bottom_at": "Γ", "least_direct_gap_eV": 2.96, "least_direct_gap_at": "Γ", "sizes_of_the_largest_moments_within_atomic_spheres_μB": {"Mn": 4.22}}, "structure": {"cell": {"a": 9.729, "b": 9.165, "c": 5.192, "beta": 100.08}, "sites": [["Mg", "4e", 0, 0.2272, 0.25], ["Mn", "4e", 0, 0.593, 0.25], ["Ge", "8f", 0.1977, 0.0935, 0.786], ["O", "8f", 0.1147, 0.2358, 0.6115], ["O", "8f", 0.1206, 0.4024, 0.1429], ["O", "8f", 0.1407, 0.0688, 0.0974]], "relaxed_in": "r²SCAN+U (U = 1.7 eV on Mn)", "starting_structure": "a calculated one from the Materials Project"}, "ground_state": {"method": "r²SCAN+U", "program": "dft", "energy_above_hull_meV_per_atom": 16, "band_gap_eV": 1.8, "magnetic_order": "antiferromagnetic"}, "notes_on_the_results": {"notes": ["The remaining notes are on the crystal's structure and ground state.", "The crystal lies 16 meV per atom above another structure of this formula, one built by analogy with a form of CaMgGe₂O₆, in space group C2/c too but with its atoms arranged differently."]}, "run_times": {"this_property": ["HSE06 single point with band energies (20 atoms, 36 k-points, bands at 4 k-points, spin-polarised): 53 s on 16 vCPUs (AMD EPYC)."]}}